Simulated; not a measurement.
{"material": "amorphous SiO₂/largely crystalline HfO₂ with an oxide layer of 75% Al and 25% Ti", "family": "dipole layers between amorphous silica and largely crystalline hafnia", "design": {"dopant": "Al", "codopant": "Ti", "share": 25}, "added_cations_1e14_per_cm2": {"Al": 5.44, "Ti": 1.81}, "method": "Learned potentials made this structure. NEP89 quenched the two films, and PET-MAD relaxed them, and then, with every mass set to 25 u, melted the middle of the stack at 5000 K, held it at 3200 K for 4.5 ps, cooled it to 1400 K in 9 ps and then to 100 K, and relaxed it. r²SCAN at 500 eV (PAW, Γ point, dipole correction) then relaxed it for up to 12 steps, towards 0.12 eV/Å. Atoms tagged 0 stayed where the potentials put them, and those tagged 2 moved as one body. The undoped stacks' and crystalline oxides' values were calculated beforehand in the DFT code, with the same PAW files. A threshold shift is the vacuum step of a blank, which is the same stack with a layer of HfO₂, less this stack's.", "check_against_measurements": "This method missed its check: for six elements, differences between mean shifts were 0.32 V off, where 0.25 was allowed and predicting no change gives 0.44. That supports a large change's direction, and not its size. The other quantities are unchecked. Measured with Al alone, in other stacks: +40 mV for each 10¹⁴/cm² (Suarez-Segovia et al., IEEE Electron Device Letters), and +0.12 V for 0.56 nm of its oxide (Zheng et al., IEEE Transactions on Electron Devices, 2022). Measured with Ti alone, in other stacks: about +0.25 V for 1 nm of its oxide (Maeng et al., Applied Physics Letters 96, 082905, 2010).", "limits": "There is no silicon channel, gate metal or fixed charge, and the layer was put at the interface by hand. The potentials have no explicit long-range electrostatics. PET-MAD's energies favour large dipoles more than r²SCAN's do, so it probably exaggerates differences between layers. The slab's free faces can set its gap. The melt's height is fixed by an assumed volume for each oxide, which the added thickness mostly repeats.", "note": "This is one small glass. Its step scatters from glass to glass by 0.6 to 1.2 V, depending on the layer, so only the mean of many is a prediction. A state's shares are as the DFT code divides it among the atoms, and another division would give other shares.", "zero_of_the_shifts": "The blank only adds HfO₂ to HfO₂, which should shift nothing, yet its vacuum step lies 0.26 ± 0.05 V from that of the stack with no layer, for an unknown cause. So the zero of these shifts is unsure by about that much, and those from the blank were mostly more negative than the measured ones.", "threshold_shift_of_all_cells_V": {"mean": 0.167, "standard_error": 0.069, "cells": 128, "mean_from_the_stack_with_no_layer": 0.431}, "r2SCAN": {"vacuum_step_hafnia_less_silica_eV": -2.084, "slab_gap_eV": 4.21, "highest_filled_state_shares": {"O": 0.95, "Si": 0.02, "Hf": 0.01, "Ti": 0.0, "Al": 0.01}, "lowest_empty_state_shares": {"O": 0.39, "Si": 0.0, "Hf": 0.6, "Ti": 0.01, "Al": 0.0}, "threshold_shift_V": 0.818, "largest_force_left_eV_per_angstrom": 0.119, "dopants": {"Al": {"effective_coordination_number": 4.03, "oxygen_bond_angstrom": 1.768, "share_of_its_oxygens_on_Si": 0.33, "share_of_its_oxygens_on_Hf": 0.52}, "Ti": {"effective_coordination_number": 3.93, "oxygen_bond_angstrom": 1.818, "share_of_its_oxygens_on_Si": 0.25, "share_of_its_oxygens_on_Hf": 0.5}}, "Si_O_Si_bridges": 43, "oxygens_on_one_Si": 10, "O_O_bonds": 0}, "structure_from_the_learned_potentials": {"cell_angstrom": [10.5, 10.5, 28.0], "elements": "O O Si O O O O O O Si Si O Si Si Si O O O Si O O O Si O O O Si Si O O Si O O O Si O Si O O Si O O O O O Si O Si O Si Si O O Si Si Si O O O O O Si O O O O Si Si O O O O Hf O O Hf Hf O O Hf O O O Hf O O O O O O O O O Hf O O O Hf Hf O O Hf O Hf O O Hf O Hf O Hf O O O Hf O Hf Hf O O O O O Hf Hf O Hf Hf Hf Hf O O O O O O Hf O O O O Hf O O O Ti Al O Al O O O O O O Al O O O O Al Ti O Al Al", "tags": "011110111000001011111011111000010110111000100010011000110110111011010101211221211111222112112222112221111222212121111222221121121111112211222222111111111111111111111", "positions_angstrom": [[4.499, 5.243, 7.829], [2.146, 2.584, 9.279], [6.176, 6.403, 11.456], [5.834, 8.869, 14.916], [9.777, 8.557, 11.764], [5.368, 9.921, 7.659], [3.909, 8.957, 13.164], [8.244, 0.006, 10.832], [10.19, 6.345, 10.381], [0.792, 3.009, 8.479], [7.914, 2.068, 6.205], [8.447, 5.785, 8.338], [2.76, 0.124, 5.465], [0.438, 2.083, 5.694], [8.708, 6.609, 9.726], [2.792, 8.955, 5.051], [0.536, 6.63, 12.986], [0.276, 9.83, 9.738], [0.336, 7.311, 11.54], [8.619, 8.235, 9.446], [10.472, 1.605, 11.744], [0.823, 3.657, 5.31], [1.815, 9.486, 10.31], [5.793, 1.154, 9.626], [6.121, 7.681, 12.427], [9.416, 3.899, 12.328], [2.729, 3.431, 10.541], [3.788, 9.513, 7.852], [1.086, 4.467, 7.76], [6.609, 2.054, 5.2], [2.963, 7.455, 5.882], [3.332, 4.849, 10.084], [4.731, 3.863, 5.575], [5.333, 6.49, 10.056], [4.76, 5.119, 9.407], [4.02, 1.155, 5.046], [5.565, 4.675, 13.861], [1.063, 10.414, 13.796], [6.176, 10.211, 12.592], [8.201, 5.135, 6.881], [9.337, 1.757, 5.452], [6.716, 5.608, 6.312], [1.413, 3.85, 11.394], [8.079, 3.522, 6.909], [2.84, 0.066, 7.084], [6.01, 0.874, 8.074], [5.769, 3.85, 9.727], [5.057, 2.26, 5.732], [9.622, 5.495, 6.111], [10.414, 3.194, 11.288], [5.538, 2.47, 10.571], [3.342, 8.028, 7.359], [1.396, 0.926, 5.004], [5.08, 5.308, 6.3], [1.232, 0.984, 12.516], [7.353, 0.669, 12.049], [7.493, 1.018, 7.396], [2.083, 2.163, 13.115], [5.558, 5.159, 12.291], [1.676, 6.366, 5.899], [1.699, 7.984, 10.949], [5.506, 8.904, 13.288], [10.122, 3.141, 9.641], [4.261, 6.503, 5.501], [3.128, 9.578, 9.361], [8.33, 0.928, 13.326], [0.707, 5.04, 6.248], [9.328, 9.365, 10.411], [0.707, 1.94, 7.276], [7.086, 4.28, 14.168], [5.08, 1.998, 7.345], [4.0, 2.551, 11.112], [9.246, 4.663, 21.457], [5.768, 2.183, 19.298], [5.694, 10.18, 19.423], [3.995, 2.076, 22.562], [7.495, 2.077, 22.564], [4.324, 10.062, 17.18], [5.744, 6.026, 22.937], [2.392, 8.861, 17.523], [3.625, 0.822, 14.743], [5.747, 7.361, 18.719], [9.087, 7.531, 19.014], [9.07, 8.726, 17.263], [0.491, 8.8, 21.181], [9.247, 3.221, 22.986], [3.994, 8.799, 21.178], [3.923, 4.845, 17.284], [6.472, 1.138, 15.472], [3.998, 6.077, 20.978], [7.409, 4.858, 17.279], [2.412, 7.424, 19.031], [7.489, 8.798, 21.179], [9.239, 9.912, 21.464], [7.492, 6.079, 20.978], [9.24, 0.777, 22.936], [2.219, 4.943, 19.33], [0.458, 6.427, 18.923], [5.742, 9.916, 21.467], [7.499, 3.549, 21.17], [2.244, 3.219, 22.98], [0.681, 0.942, 18.755], [4.567, 2.125, 17.115], [5.938, 3.495, 17.803], [9.208, 4.958, 19.247], [0.495, 6.08, 20.977], [5.747, 4.665, 21.455], [5.743, 0.78, 22.943], [0.491, 7.322, 22.567], [9.314, 10.451, 19.095], [3.993, 7.323, 22.567], [1.036, 10.483, 17.046], [9.238, 8.467, 22.991], [5.73, 4.864, 19.309], [9.235, 3.954, 17.02], [0.524, 8.058, 17.678], [7.523, 6.253, 18.803], [0.493, 2.076, 22.56], [2.242, 6.024, 22.933], [3.997, 3.548, 21.168], [2.243, 0.777, 22.934], [0.49, 0.828, 20.977], [9.036, 2.815, 15.268], [7.374, 0.778, 18.894], [7.489, 7.323, 22.568], [0.445, 5.142, 17.353], [1.976, 3.702, 17.584], [2.242, 9.911, 21.462], [5.862, 8.443, 16.869], [4.011, 6.231, 18.862], [9.309, 10.406, 15.857], [7.759, 2.396, 17.71], [2.37, 10.134, 19.247], [7.626, 7.403, 16.906], [4.0, 0.828, 20.979], [2.242, 8.466, 22.989], [4.136, 0.952, 18.876], [9.615, 5.191, 15.092], [7.49, 0.829, 20.98], [0.495, 3.549, 21.166], [5.74, 8.47, 22.996], [2.246, 4.663, 21.455], [9.243, 6.026, 22.935], [5.745, 3.223, 22.982], [2.033, 6.074, 15.332], [0.384, 6.512, 14.784], [8.773, 4.082, 13.936], [5.065, 5.892, 14.835], [2.837, 9.843, 14.14], [6.672, 2.124, 11.689], [7.262, 9.839, 17.47], [4.528, 3.47, 14.115], [0.082, 2.643, 17.878], [7.693, 6.189, 10.924], [3.943, 7.425, 16.928], [3.104, 2.55, 14.417], [2.089, 0.062, 11.5], [2.417, 2.144, 18.828], [2.199, 3.128, 15.783], [10.088, 8.125, 15.381], [4.849, 0.824, 15.952], [8.193, 1.161, 15.09], [2.137, 8.948, 15.467], [0.462, 9.758, 15.379], [3.686, 5.992, 15.835]]}, "structure_after_r2SCAN": {"cell_angstrom": [10.5, 10.5, 28.0], "elements": "O O Si O O O O O O Si Si O Si Si Si O O O Si O O O Si O O O Si Si O O Si O O O Si O Si O O Si O O O O O Si O Si O Si Si O O Si Si Si O O O O O Si O O O O Si Si O O O O Hf O O Hf Hf O O Hf O O O Hf O O O O O O O O O Hf O O O Hf Hf O O Hf O Hf O O Hf O Hf O Hf O O O Hf O Hf Hf O O O O O Hf Hf O Hf Hf Hf Hf O O O O O O Hf O O O O Hf O O O Ti Al O Al O O O O O O Al O O O O Al Ti O Al Al", "tags": "011110111000001011111011111000010110111000100010011000110110111011010101211221211111222112112222112221111222212121111222221121121111112211222222111111111111111111111", "positions_angstrom": [[4.499, 5.243, 7.829], [2.204, 2.609, 9.224], [6.438, 6.252, 11.419], [6.154, 8.734, 14.833], [9.946, 8.454, 11.745], [5.368, 9.921, 7.659], [4.201, 8.776, 13.062], [8.428, -0.037, 10.792], [10.398, 6.304, 10.272], [0.792, 3.009, 8.479], [7.914, 2.068, 6.205], [8.447, 5.785, 8.338], [2.76, 0.124, 5.465], [0.438, 2.083, 5.694], [8.884, 6.567, 9.686], [2.792, 8.955, 5.051], [0.752, 6.479, 12.891], [0.446, 9.786, 9.77], [0.519, 7.223, 11.479], [8.782, 8.192, 9.437], [10.696, 1.511, 11.758], [0.823, 3.657, 5.31], [1.97, 9.438, 10.336], [5.854, 1.091, 9.635], [6.418, 7.532, 12.384], [9.586, 3.793, 12.339], [2.844, 3.393, 10.495], [3.788, 9.513, 7.852], [1.086, 4.467, 7.76], [6.609, 2.054, 5.2], [2.963, 7.455, 5.882], [3.464, 4.827, 10.119], [4.731, 3.863, 5.575], [5.547, 6.377, 10.057], [4.873, 5.064, 9.386], [4.02, 1.155, 5.046], [5.906, 4.502, 13.814], [1.372, 10.299, 13.772], [6.41, 10.099, 12.544], [8.201, 5.135, 6.881], [9.337, 1.757, 5.452], [6.716, 5.608, 6.312], [1.55, 3.773, 11.394], [8.079, 3.522, 6.909], [2.84, 0.066, 7.084], [6.01, 0.874, 8.074], [5.868, 3.771, 9.668], [5.057, 2.26, 5.732], [9.622, 5.495, 6.111], [10.569, 3.094, 11.298], [5.651, 2.418, 10.561], [3.342, 8.028, 7.359], [1.396, 0.926, 5.004], [5.08, 5.308, 6.3], [1.47, 0.917, 12.526], [7.534, 0.612, 12.005], [7.493, 1.018, 7.396], [2.299, 2.1, 13.137], [5.905, 4.972, 12.249], [1.676, 6.366, 5.899], [1.885, 7.934, 10.959], [5.794, 8.756, 13.213], [10.178, 3.077, 9.681], [4.261, 6.503, 5.501], [3.249, 9.564, 9.376], [8.558, 0.855, 13.255], [0.707, 5.04, 6.248], [9.497, 9.302, 10.409], [0.707, 1.94, 7.276], [7.39, 4.074, 14.226], [5.08, 1.998, 7.345], [4.104, 2.504, 11.079], [9.718, 4.454, 21.35], [6.222, 1.965, 19.188], [6.146, 9.965, 19.316], [4.466, 1.868, 22.455], [7.966, 1.869, 22.457], [4.738, 9.88, 17.08], [6.215, 5.817, 22.83], [2.82, 8.664, 17.419], [3.994, 0.658, 14.623], [6.183, 7.152, 18.611], [9.519, 7.302, 18.897], [9.484, 8.508, 17.16], [0.962, 8.591, 21.074], [9.719, 3.012, 22.879], [4.466, 8.59, 21.071], [4.32, 4.67, 17.167], [6.867, 0.965, 15.469], [4.47, 5.869, 20.872], [7.859, 4.645, 17.186], [2.855, 7.222, 18.934], [7.96, 8.589, 21.072], [9.711, 9.703, 21.357], [7.964, 5.87, 20.872], [9.712, 0.569, 22.83], [2.701, 4.74, 19.252], [0.914, 6.24, 18.823], [6.214, 9.707, 21.36], [7.971, 3.34, 21.064], [2.715, 3.01, 22.873], [1.133, 0.737, 18.678], [4.97, 1.941, 17.024], [6.403, 3.258, 17.694], [9.653, 4.732, 19.14], [0.967, 5.871, 20.87], [6.219, 4.457, 21.348], [6.215, 0.572, 22.836], [0.963, 7.114, 22.46], [9.765, 10.242, 19.018], [4.465, 7.115, 22.46], [1.456, 10.298, 16.966], [9.71, 8.258, 22.884], [6.18, 4.646, 19.194], [9.7, 3.757, 16.993], [0.957, 7.875, 17.604], [7.944, 6.04, 18.688], [0.965, 1.867, 22.454], [2.714, 5.815, 22.826], [4.469, 3.339, 21.062], [2.714, 0.568, 22.827], [0.962, 0.62, 20.87], [9.426, 2.634, 15.228], [7.83, 0.558, 18.79], [7.961, 7.114, 22.461], [0.927, 4.947, 17.284], [2.436, 3.488, 17.534], [2.714, 9.702, 21.355], [6.279, 8.243, 16.766], [4.451, 6.024, 18.753], [9.702, 10.225, 15.775], [8.23, 2.192, 17.653], [2.824, 9.921, 19.149], [8.033, 7.195, 16.785], [4.472, 0.62, 20.873], [2.714, 8.258, 22.883], [4.582, 0.746, 18.772], [9.987, 5.022, 15.088], [7.962, 0.62, 20.873], [0.967, 3.34, 21.06], [6.212, 8.261, 22.889], [2.718, 4.454, 21.348], [9.715, 5.817, 22.828], [6.217, 3.014, 22.875], [2.405, 5.913, 15.203], [0.745, 6.33, 14.69], [9.072, 3.933, 13.972], [5.422, 5.755, 14.737], [3.156, 9.703, 14.017], [6.806, 2.047, 11.664], [7.698, 9.614, 17.38], [4.861, 3.304, 14.052], [0.536, 2.435, 17.828], [7.955, 6.075, 10.911], [4.35, 7.236, 16.833], [3.447, 2.387, 14.348], [2.324, 0.003, 11.51], [2.869, 1.928, 18.767], [2.576, 2.926, 15.734], [10.491, 7.939, 15.327], [5.222, 0.636, 15.84], [8.573, 0.988, 15.03], [2.523, 8.783, 15.364], [0.854, 9.592, 15.332], [4.05, 5.818, 15.735]]}, "run_times": ["melt and quench of 2 cells with the learned potential PET-MAD, 64 runs (165 atoms): 2,324 to 6,083 s each on 4 vCPUs (AMD EPYC, Intel Xeon).", "r²SCAN relaxation, 128 runs (165 atoms): 109 to 715 s each on 16 vCPUs (AMD EPYC, Intel Xeon).", "HSE06 single point, 4 runs (165 atoms): 461 to 932 s each on 16 vCPUs (AMD EPYC, Intel Xeon)."]}